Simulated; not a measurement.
{"formula": "K3Gd(PO4)2", "space_group": "P2_1/m", "property": "magnetic ordering temperature, exchange couplings and magnons", "method": {"name": "r²SCAN fit to collinear orders' energies, with a classical Monte Carlo", "program": "The DFT code and UppASD 6.0.2", "known_error": "Our tests had too few crystals with such spins to give its error."}, "notes": ["These values belong to the calculated collinear order, which may well not be the real one, and another order would have others.", "The couplings are from the energies of collinear orders, with the relaxed crystal held. 15 runs were made, in cells of up to 56 atoms. The k-meshes have 12 to 24 points.", "The model leaves out anisotropy, which can hold a collinear order against a small gain.", "The Curie–Weiss temperature is much rougher than an ordering temperature, and can have the wrong sign where couplings compete.", "A coupling's neighbours are the number of such pairs that an atom of its first site has, on average.", "With the same couplings, quantum spins S would have mean-field and Curie–Weiss temperatures (S + 1)/S times as large as these classical ones.", "The model leaves out the spins' dipolar energy, which matters where they order at a few kelvin.", "The remaining notes are on the crystal's structure and ground state.", "The gap in r²SCAN is typically 20 to 30% too narrow, by our tests.", "r²SCAN can choose the wrong magnetic order, or give one to a crystal that really has none."], "caution": "Some of these results are doubtful; see the notes after them.", "values": {"curie_temperature_K": null, "mean_field_temperature_K": null, "curie_weiss_temperature_K": -0.49, "model_keeps_the_order": false, "magnon_bandwidth_meV": null, "mean_spins_with_what_they_induce_μB": {"Gd": 7.0}, "chief_couplings": [{"pair": "Gd–Gd", "distance_Å": 4.86, "neighbours": 2, "J_meV": -0.01}, {"pair": "Gd–Gd", "distance_Å": 5.63, "neighbours": 2, "J_meV": -0.03}, {"pair": "Gd–Gd", "distance_Å": 6.16, "neighbours": 2, "J_meV": -0.03}, {"pair": "Gd–Gd", "distance_Å": 7.39, "neighbours": 2, "J_meV": 0.0}, {"pair": "Gd–Gd", "distance_Å": 9.3, "neighbours": 4, "J_meV": 0.0}]}, "structure": {"cell": {"a": 7.394, "b": 5.634, "c": 9.44, "beta": 90.82}, "sites": [["K", "2e", 0.0059, 0.25, 0.1906], ["K", "2e", 0.299, 0.25, 0.918], ["K", "2e", 0.8642, 0.25, 0.5908], ["Gd", "2e", 0.5064, 0.25, 0.2904], ["P", "2e", 0.3104, 0.25, 0.5734], ["P", "2e", 0.7321, 0.25, 0.9116], ["O", "2e", 0.2164, 0.25, 0.4258], ["O", "2e", 0.515, 0.25, 0.546], ["O", "2e", 0.6744, 0.25, 0.0684], ["O", "2e", 0.9374, 0.25, 0.8984], ["O", "4f", 0.2562, 0.0264, 0.6578], ["O", "4f", 0.3471, 0.5266, 0.1627]], "relaxed_in": "r²SCAN", "starting_structure": "a measured one from the Crystallography Open Database"}, "ground_state": {"method": "r²SCAN", "program": "dft", "energy_above_hull_meV_per_atom": 0, "magnetic_order": "ferromagnetic", "kind_of_order_is_decided_in_this_method": false}, "notes_on_the_results": {"notes": ["They are fitted to E = −Σ J e·e over pairs of unit vectors, so a positive J favours parallel spins. There are 6 couplings, out to 9.3 Å, which take in those of longer bonds. Of the couplings, 1 is too small to tell from none, and taken as none. The fit has no separate term for one bond within that reach. The fit misses the energies by 0.00 meV per spin, where those energies span 0.09 meV per spin. One of the orders lies 0.09 meV per spin below the calculated order.", "All of one atom's couplings add up to: Gd −0.13 meV.", "Cooled in UppASD, the model ends in a spiral or canted state, 0.10 meV per spin below this order. In that state the Gd–Gd pairs at 5.63 Å that are parallel in this order have a mean cosine of −0.81, and the Gd–Gd pairs at 6.16 Å that are parallel in this order have a mean cosine of −0.31.", "In a classical Monte Carlo (UppASD) the cooled state orders at 0.08 K, against 0.26 K in mean field. Since that state isn't the collinear order that was calculated, neither of its temperatures is given as a value. In one direction its order has next to no stiffness, since its layers or chains are hardly coupled or since couplings cancel, and a lone layer or chain of such spins never quite orders. So the Monte Carlo's figure is only an estimate: the temperature at which the order spreads across the finite sample that was simulated, or across one of its layers. Whether and where the real crystal orders would depend on its anisotropy and on quantum fluctuations, which are left out.", "The remaining notes are on the crystal's structure and ground state.", "The magnetic order is undecided, since the lowest states are too close to rank with confidence."]}, "run_times": {"this_property": ["r²SCAN single point, 15 runs (spin-polarised): from 12 s (28 atoms, 24 k-points) to 28 s (56 atoms, 12 k-points) on 16 vCPUs (AMD EPYC), summing to 5.0 min.", "UppASD, classical Heisenberg Monte Carlo temperature scan with the model's ground state (2 spins and 12 couplings per cell, supercells of some thousands of spins): 23 s on 16 vCPUs (AMD EPYC).", "Together these used 86 vCPU-minutes."]}}